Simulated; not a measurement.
{"formula": "SnGe3O8", "space_group": "Immm", "property": "point defect", "of": {"defect": "Al on Sn's site"}, "method": {"name": "HSE06 supercell at one k-point, with the atoms relaxed from where r²SCAN left them after a search in PBEsol, and corrected for its size, with r²SCAN's changes of energy in a larger supercell of 252 atoms", "program": "VASP 6.6.1, with our DFT code for the band gap and the permittivities, and pydefect 0.10.1 for the correction", "known_error": "Only two deep acceptors' levels were checked, which were 0.06 and 0.13 eV deeper than measured; it binds localised holes less deeply than our study in r²SCAN, by up to 2 eV in the widest gaps; those tests had no larger supercell and no relaxation in the hybrid."}, "notes": ["Charges from +1 to −1 were calculated, in a supercell of 96 atoms whose images lie 10.8 Å apart. There, at one mean-value k-point, away from Γ, VASP relaxed twelve defect structures with PBEsol, and then, with r²SCAN, the best at each charge that the defect held. A relaxation stops, often at its first step in the second functional, once it is predicted to gain under 4 meV more in the first or 8 meV in the second, and that gain is counted. One that runs out of steps may have up to 50 meV left. The size correction (after Kumagai and Oba) uses a static permittivity of 10.8 to 19.6 by axis.", "Only the nearest neighbours are listed, so longer bonds may be left out.", "The remaining notes are on the crystal's structure and ground state.", "The gap of an oxide of Zn, Cd, In or tetravalent Sn in r²SCAN is often half the real one."], "caution": "Some of these results are doubtful; see the notes after them.", "structure": {"cell": {"a": 5.914, "b": 6.322, "c": 6.424}, "sites": [["Sn", "2a", 0, 0, 0], ["Ge", "2b", 0, 0.5, 0.5], ["Ge", "4f", 0.2527, 0.5, 0], ["O", "4i", 0, 0, 0.3144], ["O", "4j", 0.5, 0, 0.3107], ["O", "8n", 0.2667, 0.1998, 0]], "relaxed_in": "r²SCAN", "starting_structure": "an ordered model of a disordered alloy, made by putting other elements into a structure from the Materials Project or the Crystallography Open Database and relaxing it with the learned potential PET-OMat"}, "values": {"host_band_gap_eV": 3.3, "stable_charges": [0, -1], "further_charges_may_be_stable": true, "transition_levels": [{"charges": "0/-1", "above_valence_band_eV": 0.6, "below_conduction_band_eV": 2.7}], "capture_of_a_carrier": {"charge_before": 0, "captures": "electron", "zero_phonon_line_eV": 2.7, "relaxation_energy_eV": 1.41, "mean_phonon_energy_meV": 65, "huang_rhys_factor": 21.8, "classical_barrier_to_nonradiative_capture_eV": 0.29, "emission_peak_if_radiative_eV": 1.29, "emission_width_at_300_K_eV": 0.77}}, "ground_state": {"method": "r²SCAN", "program": "our DFT code", "energy_above_hull_meV_per_atom": 42, "magnetic_order": "none"}, "notes_on_the_results": {"notes": ["VASP then relaxed the perfect cell and four of the defect's structures in HSE06, on the same lattice. The perfect cell's atoms hardly moved. The valence-band top is the perfect cell's highest level, moved by r²SCAN's step from its k-point to the true top. The gap of 3.30 eV is HSE06's by our DFT code on r²SCAN's structure, plus the 0.02 eV by which relaxing widened it at the cell's k-point. These values leave out spin–orbit coupling, which hardly changes the ground state's gap.", "With r²SCAN, VASP also relaxed the states that are stable or nearly so in a larger supercell, of 252 atoms whose images lie 14.1 Å apart, and corrected them likewise. That changed their energies by −0.06 eV at 0 and −0.08 eV at −1. HSE06 wasn't run in that cell, and its energies at those charges are given the same changes.", "As the Fermi level rises through the gap, the defect's charge goes from 0 to −1. (0/−1) lies 0.60 eV above the valence-band top and 2.70 eV below the conduction-band bottom. No positive state was found to be stable in the gap (but no starting structure put a second hole into the first one's distortion).", "Counting from the valence-band top, the study from r²SCAN's energies, in HSE06's gap of 3.28 eV on r²SCAN's structure, has (0/−1) at 0.98 eV. That study's energy at a charge of 0 isn't plain r²SCAN's, whose self-interaction tends to spread a carrier. The trapped hole's energy is taken from its orbital, as calculated in the same structure without that carrier.", "At a charge of −1, it has 6 O at 1.90 to 1.94 Å, where Sn had 6 O at 2.02 Å. At a charge of 0, with one unpaired electron and 78% of the atoms' spin on one O, it has 6 O at 1.83 to 2.05 Å, where Sn had 6 O at 2.02 Å.", "At a charge of +1 it can rearrange, but the best such structure that was found misses being stable by 0.01 eV where it comes nearest: it has 6 O at 1.78 to 1.98 Å, where Sn had 6 O at 2.02 Å, and lies 0.3 Å off the site, and one O atom has moved 0.9 Å off its site.", "The defect's own relaxation in HSE06 gained 0.04 eV at +1, 0.02 eV at 0 and 0.01 eV at −1. With self-interaction taken out, the study in r²SCAN traps a hole 0.98 eV from the valence-band top, at a charge of 0. Methods can differ by half an eV or more on such a carrier, even on one structure.", "At a charge of 0 the defect can capture an electron from the conduction-band bottom, which frees 2.70 eV. The atoms then move, by 2.0 amu^½ Å in mass-weighted distance, and give 1.41 eV to phonons, so the emission peaks at 1.29 eV. Of that relaxation, 0.34 eV is the correction for the cell's size, mostly for the ions' polarisation beyond it. The motion and its forces are only those within the cell. By the forces that set off that motion, the phonons' mean energy is 65 meV, and so the Huang–Rhys factor is 22. That makes the band 0.71 eV wide at half its height in the cold, and 0.77 eV at 300 K. The two states' parabolas cross 0.29 eV up, which is the classical barrier to capture without light. Any error in HSE06's gap passes into these energies. Stiff modes rule the phonons' mean energy, so the Huang–Rhys factor is a lower bound. In our one test, HSE06 put the emission of C in GaN 0.6 eV too low.", "HSE06 often makes so wide a gap too narrow, by a few tenths of an eV or, in the widest, by over 2 eV, so levels may lie further from one edge or both than is given, and one just inside the true gap may be missed."]}, "run_times": {"this_property": ["Our DFT code, r²SCAN single point (12 atoms, 72 k-points): 5 s on 4 vCPUs (Intel Xeon 6975P-C).", "Our DFT code, HSE06 single point (12 atoms, 108 k-points): 17 s on 16 vCPUs (AMD EPYC).", "Our DFT code, r²SCAN single point with band energies (12 atoms, 192 k-points, bands at 4 k-points): 6 s on 4 vCPUs (AMD EPYC 9R45).", "Our DFT code, r²SCAN DFPT Γ-point phonons, permittivity and Born charges with their ground state (12 atoms, 5×5×5 k-mesh, further k-points of its own for the field's response): 95 s on 4 vCPUs (Intel Xeon 6975P-C).", "pydefect, finite-size charge corrections, 21 runs: 2 to 5 s each on 4 vCPUs, summing to 53 s.", "Its runs, timed or not, include those on the perfect crystal, and the semilocal search for the defect's structures."]}}